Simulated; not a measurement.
{"formula": "BN", "space_group": "F-43m", "property": "a dopant's or impurity's charge states, levels and formation energy", "of": {"defect": "Rh on B's site"}, "series": ["Guests on B's site in BN (F-43m)", "Rh on B's site in different crystals"], "results": {"r²SCAN": {"method": {"name": "r²SCAN supercell at one k-point, searched from several starting structures in PBEsol, corrected for its size, and set against HSE06's band edges, with the energies of the states that are stable or nearly so from a larger supercell of 280 atoms", "program": "VASP 6.6.1 for the supercells and the alignment of the band edges, and our DFT code for the host's permittivities, gap in HSE06 and competing phases, with our own scripts for the search, the relaxations and the size correction", "known_error": "As it's run here, against 33 measured levels of 4d and 5d metals on a site (21 in Si or Ge), this method was 0.18 eV off on average, or 14% of the gap (35% at worst), and mostly too high, where guessing mid-gap is 26% off. Any that it didn't find in the gap (5) count as at its edge. That passed our mark. The tests of the method as it's run here weren't blind: the calculation, and our rules for which values count, were refined after results on those cases had been seen, though nothing was fitted to them. Formation energies were checked only for 8 interstitial 3d metals in Si, and were 0.43 eV (16%) from measured ones on average, and mostly too low.", "formation_energies": "They are VASP's, all lowered by 0.20 eV, which is our DFT code's difference from it on single points at a charge of 0, each with its own elements. That is because VASP's PAW files here are lighter."}, "values": {"host_band_gap_in_HSE06_eV": 5.79, "stable_charges": [2, 1, 0, -1, -2], "transition_levels": [{"charges": "+2/+1", "above_valence_band_eV": 1.45, "below_conduction_band_eV": 4.34}, {"charges": "+1/0", "above_valence_band_eV": 2.62, "below_conduction_band_eV": 3.17}, {"charges": "0/-1", "above_valence_band_eV": 3.59, "below_conduction_band_eV": 2.2}, {"charges": "-1/-2", "above_valence_band_eV": 5.56, "below_conduction_band_eV": 0.23}], "formation_energy_with_fermi_level_at_valence_band_top_eV": {"+2": 5.72, "+1": 7.17, "0": 9.79, "-1": 13.38, "-2": 18.94, "-3": 25.61}, "formation_energy_with_fermi_level_in_mid_gap_eV": 9.79, "growth_for_these_energies": {"favours_the_defect": "most", "chemical_potentials_from_elements_at_0_K_eV": {"Rh": 0.0, "B": -1.6}, "in_equilibrium_with": ["N₂ gas at 1000 K and 1 bar", "elemental Rh"]}, "unpaired_electrons": {"+2": 0, "+1": 1, "0": null, "-1": 3, "-2": 2}, "capture_of_a_carrier": {"charge_before": 1, "captures": "electron", "zero_phonon_line_eV": 3.17, "relaxation_energy_eV": 0.43, "mean_phonon_energy_meV": 130, "huang_rhys_factor": 3.3, "classical_barrier_to_nonradiative_capture_eV": 4.38, "emission_peak_if_radiative_eV": 2.74, "emission_width_at_300_K_eV": 0.56}}, "bader_charges": {"method": "Bader's partition of r²SCAN's density in our DFT code, on VASP's structures and spins, in units of e. They are usually much smaller than formal charges.", "by_the_cell's_charge": {"+2": {"guest": 1.2, "atom_that_it_replaces": 2.26, "nearest_neighbours": [{"element": "N", "count": 4, "mean_charge": -1.73, "in_the_perfect_crystal": -2.26}]}, "+1": {"guest": 1.07, "atom_that_it_replaces": 2.26, "nearest_neighbours": [{"element": "N", "count": 4, "mean_charge": -1.86, "in_the_perfect_crystal": -2.26}]}, "0": {"guest": 0.92, "atom_that_it_replaces": 2.26, "nearest_neighbours": [{"element": "N", "count": 4, "mean_charge": -1.98, "in_the_perfect_crystal": -2.26}]}, "−1": {"guest": 0.73, "atom_that_it_replaces": 2.26, "nearest_neighbours": [{"element": "N", "count": 4, "mean_charge": -2.11, "in_the_perfect_crystal": -2.26}]}, "−2": {"guest": 0.48, "atom_that_it_replaces": 2.26, "nearest_neighbours": [{"element": "N", "count": 4, "mean_charge": -2.2, "in_the_perfect_crystal": -2.26}]}}}, "second_code": {"method": "Our DFT code repeated the stable states in r²SCAN as single points on VASP's structures and spins, with its own PAW files and its own energies of the elements. It then searched each for a lower electronic state, with the spin free and the atoms held. The structures, the band edges, any change in a larger supercell and any hydrogen-like estimate are taken from the first calculation, so those aren't checked.", "levels_above_valence_band": {"(+2/+1)": {"VASP_eV": 1.45, "dft_eV": 1.46, "difference_as_percent_of_the_gap": 0.1}, "(+1/0)": {"VASP_eV": 2.62, "dft_eV": 2.62, "difference_as_percent_of_the_gap": 0.0}, "(0/−1)": {"VASP_eV": 3.59, "dft_eV": 3.58, "difference_as_percent_of_the_gap": -0.2}, "(−1/−2)": {"VASP_eV": 5.56, "dft_eV": 5.54, "difference_as_percent_of_the_gap": -0.3}}, "formation_energy_from_the_elements_in_mid_gap": {"VASP_eV": 11.59, "dft_eV": 11.39, "difference_as_percent": -1.8}, "search_by_charge": {"+2": "It found no state more than 0.05 eV lower.", "+1": "It found no state more than 0.05 eV lower.", "0": "It found no state more than 0.05 eV lower.", "−1": "It found no state more than 0.05 eV lower.", "−2": "It found no state more than 0.05 eV lower."}}, "g0w0": {"method": "Our DFT code ran G₀W₀ from r²SCAN, without spin–orbit coupling, on the host's own cell, with a k-mesh of 6×6×6, and on the defect's closed shells, with the supercell's 128 sites and one k-point. A closed shell's quasiparticle gives the level with the atoms held, and our own code corrects that for the cell's size, taking its charge as a point. VASP's energy of the relaxation that follows is added where an electron leaves, and subtracted where one arrives. A level that takes several electrons at once is the mean of its steps. These levels weren't converged in the cell's size or checked against measurements, and a d or f level can depend strongly on the functional from which G₀W₀ starts.", "host's_gap_eV": 6.64, "levels": {"(+2/+1)": {"r²SCAN's_level_as_percent_of_HSE06's_gap": 25, "G₀W₀'s_level_above_its_valence_band_eV": 1.55, "as_percent_of_its_gap": 23, "steps": [{"from_charge": 2, "to_charge": 1, "G₀W₀'s_level_with_the_atoms_held_eV": 2.03, "r²SCAN's_relaxation_energy_eV": 0.51, "change_in_a_larger_supercell_eV": 0.04}]}}}}, "HSE06": {"method": {"name": "HSE06 supercell at one k-point, with the atoms relaxed from where r²SCAN left them after a search in PBEsol, and corrected for its size, with r²SCAN's changes of energy in a larger supercell of 280 atoms", "program": "Our DFT code, after the semilocal runs in VASP 6.6.1, with our own scripts for the search, the relaxations and the size correction", "known_error": "As it's run here, against 33 measured levels of 4d and 5d metals on a site (21 in Si or Ge), this method was 0.12 eV off on average, or 10% of the gap (32% at worst), and mostly too high, where guessing mid-gap is 26% off. Any that it didn't find in the gap (6) count as at its edge. That passed our mark. The tests of the method as it's run here weren't blind: the calculation, and our rules for which values count, were refined after results on those cases had been seen, though nothing was fitted to them."}, "values": {"host_band_gap_eV": 5.79, "stable_charges": [2, 1, 0, -1, -2], "transition_levels": [{"charges": "+2/+1", "above_valence_band_eV": 1.13, "below_conduction_band_eV": 4.66}, {"charges": "+1/0", "above_valence_band_eV": 2.33, "below_conduction_band_eV": 3.46}, {"charges": "0/-1", "above_valence_band_eV": 3.34, "below_conduction_band_eV": 2.45}, {"charges": "-1/-2", "above_valence_band_eV": 5.41, "below_conduction_band_eV": 0.38}], "capture_of_a_carrier": {"charge_before": -1, "captures": "hole", "zero_phonon_line_eV": 3.34, "relaxation_energy_eV": 0.38, "mean_phonon_energy_meV": 151, "huang_rhys_factor": 2.5, "classical_barrier_to_nonradiative_capture_eV": 5.74, "emission_peak_if_radiative_eV": 2.96, "emission_width_at_300_K_eV": 0.57}}}, "DD-RSH-CAM": {"method": {"name": "DD-RSH-CAM supercell at one k-point, with the atoms relaxed from where r²SCAN left them after a search in PBEsol, and corrected for its size, with r²SCAN's changes of energy in a larger supercell of 280 atoms", "program": "Our DFT code, after the semilocal runs in VASP 6.6.1, with our own scripts for the search, the relaxations and the size correction", "known_error": "As it's run here, against 31 measured levels of 4d and 5d metals on a site (21 in Si or Ge), this method was 0.17 eV off on average, or 13% of the gap (32% at worst), and mostly too high, where guessing mid-gap is 25% off. Any that it didn't find in the gap (6) count as at its edge. That passed our mark. It gave no value for 2 more. The tests of the method as it's run here weren't blind: the calculation, and our rules for which values count, were refined after results on those cases had been seen, though nothing was fitted to them."}, "values": {"host_band_gap_eV": 6.54, "stable_charges": [2, 1, 0, -1, -2], "transition_levels": [{"charges": "+2/+1", "above_valence_band_eV": 1.5, "below_conduction_band_eV": 5.04}, {"charges": "+1/0", "above_valence_band_eV": 2.71, "below_conduction_band_eV": 3.83}, {"charges": "0/-1", "above_valence_band_eV": 3.66, "below_conduction_band_eV": 2.88}, {"charges": "-1/-2", "above_valence_band_eV": 5.99, "below_conduction_band_eV": 0.55}], "capture_of_a_carrier": {"charge_before": -1, "captures": "hole", "zero_phonon_line_eV": 3.66, "relaxation_energy_eV": 0.39, "mean_phonon_energy_meV": 155, "huang_rhys_factor": 2.5, "classical_barrier_to_nonradiative_capture_eV": 6.8, "emission_peak_if_radiative_eV": 3.27, "emission_width_at_300_K_eV": 0.58}}}}, "agreement": "The functionals r²SCAN, HSE06 and DD-RSH-CAM agree that this defect can turn positive (a donor level) or negative (an acceptor level), and that it is stable at a charge of +2, +1, 0, −1 and −2. A level counts here however deep it is, and needn't dope the crystal. Of the levels that can be compared, (0/−1) differs most: r²SCAN, HSE06 and DD-RSH-CAM put it 62%, 58% and 56% of the way up their gaps, and differ by 6% of the gap. These results aren't independent: the hybrids start from r²SCAN's structures and spins, or from each other's, and try no other charge, and r²SCAN takes HSE06's band edges.", "formation_energy_from_the_elements_in_mid_gap": {"about": "The guest comes from its element at 0 K, and any atom that it replaces returns to its own, so no compound limits their chemical potentials. The Fermi level is in the middle of HSE06's gap, and each method has its own lowest charge there. The elements have r²SCAN's structures and magnetic orders in each method, but for weak moments and moves worth under 0.05 eV, and any change that r²SCAN found in a larger supercell is added in each. Unless it's noted otherwise, the r²SCAN and rev-vdW-DF2 values are VASP's, shifted by our DFT code's difference from it on single points in r²SCAN. The HSE06 value comes from the same code and supercells as its levels, with no dispersion forces. The rev-vdW-DF2 value comes from single points in VASP on r²SCAN's structures and spins, at each charge within 0.5 eV of the lowest in r²SCAN. HSE06's and rev-vdW-DF2's formation energies haven't been checked against measurements. HSE06's value rests on elemental Rh, and a hybrid is poorly suited to a metal with partly filled d bands. The shift of VASP's values is 0.20 eV downwards.", "r²SCAN": {"program": "VASP, shifted towards our DFT code", "charge": 0, "energy_eV": 11.39}, "HSE06": {"program": "our DFT code", "charge": 0, "energy_eV": 10.93, "by_charge_with_fermi_level_at_valence_band_top_eV": {"+2": 7.47, "+1": 8.6, "0": 10.93, "−1": 14.27, "−2": 19.69}}, "rev-vdW-DF2": {"program": "VASP, shifted towards our DFT code", "charge": 0, "energy_eV": 11.37}, "agreement": {"on_the_sign": "they agree", "spread_eV": 0.46, "spread_as_percent_of_the_mean_size": 4}}, "explaining_quantities": {"about": "These are for the first supercell, and the charges that came out stable, except those whose energy is only an estimate. Each functional relaxes from the last one's structure, and stops once it's predicted to gain under 8 meV more (16 in r²SCAN, after its first step), so distances may be a few hundredths of an Å off its own minimum, or still the last one's. One k-point can split bonds that should be equal, by as much as 6% for a soft centre in a narrow gap, and so a splitting of that size doesn't show a real distortion. A guest's move off its site may be false too. Orbitals are Kohn–Sham ones at the supercell's one k-point, which misses the band edges, and count from that functional's own valence-band top with no correction for the cell's charge, so they aren't transition levels. The nearest atoms needn't all be bonded.", "host_band_edges_on_r²SCAN's_structure_with_the_mean_potentials_aligned": {"r²SCAN": {"valence_band_top_eV": 0.0, "conduction_band_bottom_eV": 4.98}, "HSE06": {"valence_band_top_eV": -0.7, "conduction_band_bottom_eV": 5.09}}, "host_static_permittivity_in_r²SCAN_principal_values": [6.9, 6.9, 6.9], "r²SCAN": {"moments_and_shares": "within VASP's atomic spheres", "nearest_atoms_of_the_replaced_atom_Å": {"N": [1.56, 1.56, 1.56, 1.56]}, "by_charge": {"+2": {"no_atom_moved_in_this_functional": true, "nearest_atoms_Å": {"N": [1.82, 1.83, 1.83, 1.84]}, "guest_off_its_site_Å": 0.03, "largest_move_of_a_host_atom_Å": 0.28, "the_cell's_moment_μB": 0, "highest_filled_orbital": {"eV": -0.35, "percent_on_the_guest": 1}, "lowest_empty_orbital": {"eV": 1.53, "percent_on_the_guest": 55}}, "+1": {"no_atom_moved_in_this_functional": true, "nearest_atoms_Å": {"N": [1.85, 1.85, 1.85, 1.86]}, "guest_off_its_site_Å": 0.09, "largest_move_of_a_host_atom_Å": 0.34, "the_cell's_moment_μB": 1, "moment_on_the_guest_μB": 0.52, "highest_filled_orbital": {"eV": 1.46, "percent_on_the_guest": 54}, "lowest_empty_orbital": {"eV": 2.25, "percent_on_the_guest": 55}}, "0": {"is_settled": false, "nearest_atoms_Å": {"N": [1.88, 1.88, 1.88, 1.88]}, "guest_off_its_site_Å": 0.01, "largest_move_of_a_host_atom_Å": 0.32, "the_cell's_moment_μB": 2, "moment_on_the_guest_μB": 1.08, "highest_filled_orbital": {"eV": 2.37, "percent_on_the_guest": 53}, "lowest_empty_orbital": {"eV": 2.7, "percent_on_the_guest": 56}}, "-1": {"nearest_atoms_Å": {"N": [1.91, 1.91, 1.91, 1.91]}, "guest_off_its_site_Å": 0.0, "largest_move_of_a_host_atom_Å": 0.35, "the_cell's_moment_μB": 3, "moment_on_the_guest_μB": 1.66, "highest_filled_orbital": {"eV": 2.89, "percent_on_the_guest": 55}, "lowest_empty_orbital": {"eV": 4.2, "percent_on_the_guest": 64}}, "-2": {"nearest_atoms_Å": {"N": [1.91, 1.91, 1.93, 1.93]}, "guest_off_its_site_Å": 0.1, "largest_move_of_a_host_atom_Å": 0.4, "the_cell's_moment_μB": 2, "moment_on_the_guest_μB": 1.13, "highest_filled_orbital": {"eV": 4.08, "percent_on_the_guest": 65}, "lowest_empty_orbital": {"eV": 4.83, "percent_on_the_guest": 63}}}}, "HSE06": {"moments_and_shares": "Hirshfeld's and Voronoi's, in our DFT code", "nearest_atoms_of_the_replaced_atom_Å": {"N": [1.56, 1.56, 1.56, 1.56]}, "by_charge": {"+2": {"nearest_atoms_Å": {"N": [1.81, 1.81, 1.82, 1.82]}, "guest_off_its_site_Å": 0.03, "largest_move_of_a_host_atom_Å": 0.26, "the_cell's_moment_μB": 0, "highest_filled_orbital": {"eV": -0.38, "percent_on_the_guest": 1}, "lowest_empty_orbital": {"eV": 2.5, "percent_on_the_guest": 39}}, "+1": {"nearest_atoms_Å": {"N": [1.84, 1.84, 1.84, 1.84]}, "guest_off_its_site_Å": 0.09, "largest_move_of_a_host_atom_Å": 0.33, "the_cell's_moment_μB": 1, "moment_on_the_guest_μB": 0.48, "highest_filled_orbital": {"eV": 1.29, "percent_on_the_guest": 36}, "lowest_empty_orbital": {"eV": 3.22, "percent_on_the_guest": 40}}, "0": {"nearest_atoms_Å": {"N": [1.86, 1.86, 1.87, 1.87]}, "guest_off_its_site_Å": 0.01, "largest_move_of_a_host_atom_Å": 0.31, "the_cell's_moment_μB": 2, "moment_on_the_guest_μB": 1.02, "highest_filled_orbital": {"eV": 2.23, "percent_on_the_guest": 37}, "lowest_empty_orbital": {"eV": 3.71, "percent_on_the_guest": 42}}, "-1": {"nearest_atoms_Å": {"N": [1.9, 1.9, 1.9, 1.9]}, "guest_off_its_site_Å": 0.0, "largest_move_of_a_host_atom_Å": 0.33, "the_cell's_moment_μB": 3, "moment_on_the_guest_μB": 1.62, "highest_filled_orbital": {"eV": 2.83, "percent_on_the_guest": 39}, "lowest_empty_orbital": {"eV": 5.24, "percent_on_the_guest": 42}}, "-2": {"nearest_atoms_Å": {"N": [1.91, 1.91, 1.92, 1.92]}, "guest_off_its_site_Å": 0.09, "largest_move_of_a_host_atom_Å": 0.39, "the_cell's_moment_μB": 2, "moment_on_the_guest_μB": 1.11, "highest_filled_orbital": {"eV": 4.16, "percent_on_the_guest": 45}, "lowest_empty_orbital": {"eV": 5.96, "percent_on_the_guest": 39}}}}, "DD-RSH-CAM": {"moments_and_shares": "Hirshfeld's and Voronoi's, in our DFT code", "nearest_atoms_of_the_replaced_atom_Å": {"N": [1.56, 1.56, 1.56, 1.56]}, "by_charge": {"+2": {"nearest_atoms_Å": {"N": [1.81, 1.81, 1.82, 1.82]}, "guest_off_its_site_Å": 0.03, "largest_move_of_a_host_atom_Å": 0.26, "the_cell's_moment_μB": 0, "highest_filled_orbital": {"eV": -0.4, "percent_on_the_guest": 0}, "lowest_empty_orbital": {"eV": 3.38, "percent_on_the_guest": 38}}, "+1": {"nearest_atoms_Å": {"N": [1.84, 1.84, 1.84, 1.84]}, "guest_off_its_site_Å": 0.09, "largest_move_of_a_host_atom_Å": 0.33, "the_cell's_moment_μB": 1, "moment_on_the_guest_μB": 0.5, "highest_filled_orbital": {"eV": 1.16, "percent_on_the_guest": 34}, "lowest_empty_orbital": {"eV": 4.09, "percent_on_the_guest": 40}}, "0": {"nearest_atoms_Å": {"N": [1.86, 1.87, 1.87, 1.87]}, "guest_off_its_site_Å": 0.01, "largest_move_of_a_host_atom_Å": 0.31, "the_cell's_moment_μB": 2, "moment_on_the_guest_μB": 1.07, "highest_filled_orbital": {"eV": 2.11, "percent_on_the_guest": 34}, "lowest_empty_orbital": {"eV": 4.53, "percent_on_the_guest": 42}}, "-1": {"nearest_atoms_Å": {"N": [1.9, 1.9, 1.9, 1.9]}, "guest_off_its_site_Å": 0.0, "largest_move_of_a_host_atom_Å": 0.34, "the_cell's_moment_μB": 3, "moment_on_the_guest_μB": 1.71, "highest_filled_orbital": {"eV": 2.67, "percent_on_the_guest": 36}, "lowest_empty_orbital": {"eV": 6.25, "percent_on_the_guest": 39}}, "-2": {"nearest_atoms_Å": {"N": [1.91, 1.91, 1.93, 1.93]}, "guest_off_its_site_Å": 0.09, "largest_move_of_a_host_atom_Å": 0.4, "the_cell's_moment_μB": 2, "moment_on_the_guest_μB": 1.2, "highest_filled_orbital": {"eV": 4.21, "percent_on_the_guest": 45}, "lowest_empty_orbital": {"eV": 6.96, "percent_on_the_guest": 28}}}}}, "structure": {"host": {"relaxed_in": "r²SCAN", "relaxed_by": "our DFT code", "cell": {"a": 3.61}, "sites": [["B", "4a", 0, 0, 0], ["N", "4c", 0.25, 0.25, 0.25]], "starting_structure": "a measured one from the Crystallography Open Database"}, "defect_in_r²SCAN": {"supercell_vectors_Å": [[-7.219, 0.0, 7.219], [0.0, 7.219, 7.219], [-7.219, 7.219, 0.0]], "the_16_nearest_atoms_from_the_guest_by_charge_Å": {"+2": [["N", -1.07, -1.06, 1.02], ["N", 1.07, 1.07, 1.02], ["N", -1.04, 1.05, -1.09], ["N", 1.05, -1.04, -1.09], ["B", 0.0, 1.87, 1.82], ["B", -1.86, 0.01, 1.83], ["B", 1.86, 0.0, 1.83], ["B", 0.01, -1.86, 1.83], ["B", 1.86, -1.86, -0.03], ["B", -1.86, 1.86, -0.03], ["B", -1.86, -1.86, -0.05], ["B", 1.86, 1.86, -0.05], ["B", -0.01, -1.85, -1.89], ["B", -1.85, -0.01, -1.89], ["B", 1.86, 0.01, -1.89], ["B", 0.01, 1.86, -1.89]], "+1": [["N", 1.11, -1.12, -0.96], ["N", -1.11, 1.12, -0.96], ["N", 1.04, 1.04, 1.13], ["N", -1.04, -1.04, 1.13], ["B", 1.86, -0.02, -1.75], ["B", -1.87, 0.02, -1.75], ["B", -0.02, 1.87, -1.75], ["B", 0.02, -1.87, -1.75], ["B", 1.84, 1.85, 0.09], ["B", -1.85, -1.85, 0.09], ["B", -1.87, 1.87, 0.09], ["B", 1.87, -1.87, 0.09], ["B", 1.84, 0.0, 1.93], ["B", -1.84, 0.0, 1.93], ["B", 0.0, 1.85, 1.93], ["B", 0.0, -1.85, 1.93]], "0, not settled": [["N", -1.1, -1.1, 1.05], ["N", 1.1, 1.1, 1.05], ["N", 1.1, -1.1, -1.06], ["N", -1.1, 1.1, -1.06], ["B", -1.85, -0.03, 1.83], ["B", 0.03, 1.85, 1.83], ["B", 1.85, 0.03, 1.83], ["B", -0.03, -1.85, 1.83], ["B", -1.85, 0.03, -1.84], ["B", 0.03, -1.85, -1.84], ["B", 1.85, -0.03, -1.84], ["B", -0.03, 1.85, -1.84], ["B", -1.86, -1.86, 0.0], ["B", -1.86, 1.86, -0.02], ["B", 1.86, 1.86, 0.0], ["B", 1.86, -1.86, -0.02]], "-1": [["N", -1.1, -1.1, 1.1], ["N", 1.1, 1.1, 1.1], ["N", 1.1, -1.1, -1.11], ["N", -1.1, 1.1, -1.11], ["B", -1.84, -0.03, 1.84], ["B", -1.84, -1.84, 0.03], ["B", -1.84, 1.84, -0.03], ["B", 0.03, 1.84, 1.84], ["B", 1.84, -1.84, -0.03], ["B", 1.84, 0.03, 1.84], ["B", -0.03, -1.84, 1.84], ["B", 1.84, 1.84, 0.03], ["B", 0.03, -1.84, -1.84], ["B", -1.84, 0.03, -1.84], ["B", 1.84, -0.03, -1.84], ["B", -0.03, 1.84, -1.84]], "-2": [["N", 1.14, -1.15, -1.01], ["N", -1.14, 1.15, -1.01], ["N", -1.08, -1.08, 1.18], ["N", 1.08, 1.09, 1.18], ["B", -1.83, 0.05, -1.72], ["B", 0.05, -1.84, -1.72], ["B", 1.84, -0.05, -1.72], ["B", -0.05, 1.84, -1.72], ["B", -1.82, -1.82, 0.13], ["B", 1.82, 1.82, 0.13], ["B", -1.83, 1.83, 0.07], ["B", 1.83, -1.83, 0.07], ["B", -1.81, -0.03, 1.91], ["B", -0.03, -1.82, 1.91], ["B", 1.82, 0.03, 1.91], ["B", 0.03, 1.82, 1.91]]}}}, "notes": {"on all the methods": ["Charges from +2 to −4 were calculated, in a supercell of 128 atoms whose images lie 10.2 Å apart. There, at one mean-value k-point, away from Γ, VASP relaxed 52 defect structures with PBEsol, and then, with r²SCAN, the best at each charge that the defect held. A relaxation stops, often at its first step in the second functional, once it is predicted to gain under 4 meV more in the first or 8 meV in the second (16 after its first step), and that gain is counted. One that runs out of steps may have up to 50 meV left. The size correction (after Kumagai and Oba) uses a static permittivity of 6.9. Of the structures in PBEsol, 28 began from random distortions, at charges of +2, +1, 0, −1 and −2. Where PBEsol left other forms near the best there, the lowest few were relaxed in r²SCAN too. That stage found no clearly lower state that is counted.", "An electron that might trap itself beside it wasn't sought.", "Only the nearest neighbours are listed, so longer bonds may be left out.", "Every value leaves out spin–orbit coupling, which in r²SCAN hardly changes the host's gap.", "The host was relaxed with its symmetry kept. On a coarser k-mesh that both codes took, VASP's gap with the supercell's PAW files differs from our DFT code's in HSE06 by −0.008 eV (−0.1%), and in DD-RSH-CAM by −0.005 eV (−0.1%).", "DD-RSH-CAM's share of exact exchange comes from the electronic permittivity in r²SCAN, and wasn't made self-consistent. Fitted to the screening in the random-phase approximation on r²SCAN's bands, its inverse range is 1.65 Å⁻¹.", "The search can still miss a lower structure. In 91 settled defects of a random sample, twelve further random starting structures at each charge that they held lowered the least energy at some Fermi level by over 0.1 eV in 11, in r²SCAN's first supercell. The median of those falls was 0.4 eV (17% of the gap), and the largest 1.9 eV. Counting unstable charges too, 27 of 424 states fell by over 0.1 eV. This record's values include no such further random structures.", "To scale any error here, 0.1 eV is 1.7% of this crystal's gap in HSE06. The tests and other runs of ours that the methods' notes cite mostly used earlier builds of the programs."], "on r²SCAN": ["Aligned by the mean electrostatic potential, HSE06's valence-band top lies 0.70 eV below r²SCAN's, and its conduction-band bottom 0.11 eV above r²SCAN's, whose gap is 4.98 eV with the supercell's settings. Unless it is said below, a deep level stays put while those edges move, so its depth changes by that edge's shift.", "With r²SCAN, VASP also relaxed the states that are stable or nearly so in a larger supercell, of 280 atoms whose images lie 13.0 Å apart, and corrected them likewise. That changed their energies by −0.18 eV at +2, −0.14 eV at +1, −0.28 eV at 0, −0.41 eV at −1 and −0.49 eV at −2. The results include those changes, while the structures and the relaxation that follows a capture are the first cell's. Any other charge takes the change of the nearest one that was repeated. Counting from the valence-band top, the first cell alone gave (+2/+1) at 1.41 eV; (+1/0) at 2.76 eV; (0/−1) at 3.72 eV; (−1/−2) at 5.64 eV. A still larger cell might move (+1/0), (0/−1) and the formation energy by up to as much again, either way.", "At a charge of 0, with two unpaired electrons and 62% of the atoms' spin on one Rh, it has 4 N at 1.88 Å, where B had 4 N at 1.56 Å. At a charge of −1, with three unpaired electrons and 64% of the atoms' spin on one Rh, it has 4 N at 1.91 Å, where B had 4 N at 1.56 Å. At a charge of +1, with one unpaired electron and 58% of the atoms' spin on one Rh, it has 4 N at 1.85 Å, where B had 4 N at 1.56 Å. At a charge of +2, it has 4 N at 1.83 Å, where B had 4 N at 1.56 Å. At a charge of −2, with two unpaired electrons and 66% of the atoms' spin on one Rh, it has 4 N at 1.91 to 1.93 Å, where B had 4 N at 1.56 Å.", "At a charge of +1 the defect can capture an electron from the conduction-band bottom, which frees 3.17 eV. The atoms then move, by 1.2 amu^½ Å in mass-weighted distance, and give 0.43 eV to phonons, so the emission peaks at 2.74 eV. Of that relaxation, 0.17 eV is the correction for the cell's size, mostly for the ions' polarisation beyond it. The motion and its forces are only those within the cell. By the forces that set off that motion, the phonons' mean energy is 130 meV, and so the Huang–Rhys factor is 3.3. That makes the band 0.56 eV wide at half its height in the cold, and 0.56 eV at 300 K. The two states' parabolas cross 4.4 eV up, which is the classical barrier to capture without light. Any error in HSE06's gap passes into these energies. Stiff modes rule the phonons' mean energy, so the Huang–Rhys factor is a lower bound. This isn't the light of a transition within Rh's own d or f shells, which wasn't calculated. In our tests of an earlier version of this method in GaN, emission peaks were 0.15 to 0.9 eV too low, or 4 to 26% of its gap.", "Where Rh has a partly filled d or f shell, its levels are less sure, since r²SCAN misplaces such a shell. The spin isn't settled, since in the first supercell, with no unpaired electrons the charge of 0 lies only about 0.09 eV higher than with two. That near the conduction-band bottom, and at so high a charge, (−1/−2) may not lie in the gap at all, given the error of the correction for the cell's size.", "With the Fermi level at the valence-band top, the formation energy is 32.96 eV at a charge of −4. By these runs that charge is never stable, and in a larger cell the defect may not keep it.", "N₂ is taken as no richer than at 1000 K and 1 bar, and all else is at 0 K.", "The supercell's shape and volume were held, and the strain around this Rh reaches its images, so the formation energies may be too high or too low.", "The size correction reaches 2.2 eV in the first supercell, so the energy at a charge of +2 and −3 is less sure. HSE06 often makes so wide a gap too narrow, by a few tenths of an eV or, in the widest, by over 2 eV, so levels may lie further from one edge or both than is given, and one just inside the true gap may be missed. The edges' error also passes into the formation energies of charged states, and of those with a shallow or localised carrier.", "The chemical potentials rest on energies at 0 K in r²SCAN, by our DFT code, of the elements, the host and any competing phases, each relaxed within its symmetry and searched for lower magnetic states in small cells. Those phases were picked from lists of known and predicted crystals by earlier calculations and learned potentials' estimates, so one may have been missed. Unmeasured cells that seem to be only the host with a little of the guest weren't counted."], "on HSE06": ["Our DFT code then relaxed the perfect cell and eight of the defect's structures in HSE06, on the same lattice. The perfect cell's atoms hardly moved. The valence-band top is the perfect cell's highest level, moved by HSE06's step from its k-point to the true top, and the gap of 5.8 eV is HSE06's by our DFT code.", "At each structure's end our DFT code searched for a lower electronic state, with the net spin free. The atoms were held in that search, so it can miss a state that is lower only once they have moved. For the states that count it found none more than 0.03 eV lower.", "With r²SCAN, VASP also relaxed the states that are stable or nearly so in a larger supercell, of 280 atoms whose images lie 13.0 Å apart, and corrected them likewise. That changed their energies by −0.18 eV at +2, −0.14 eV at +1, −0.28 eV at 0, −0.41 eV at −1 and −0.49 eV at −2. HSE06 wasn't run in that cell, and its energies at those charges are given the same changes. A still larger cell might move a level by up to as much again, either way. Any other charge takes the change of the nearest one that was repeated.", "As the Fermi level rises through the gap, the defect's charge goes from +2 to +1, then 0, then −1, then −2. (+2/+1) lies 1.13 eV above the valence-band top and 4.66 eV below the conduction-band bottom. (+1/0) lies 2.33 eV above the valence-band top and 3.46 eV below the conduction-band bottom. (0/−1) lies 3.34 eV above the valence-band top and 2.45 eV below the conduction-band bottom. (−1/−2) lies 5.41 eV above the valence-band top and 0.38 eV below the conduction-band bottom.", "Counting from the valence-band top, the study from r²SCAN's energies, in the same gap, has (+2/+1) at 1.45 eV; (+1/0) at 2.62 eV; (0/−1) at 3.59 eV; (−1/−2) at 5.56 eV.", "At a charge of 0, with two unpaired electrons and 51% of the atoms' spin on one Rh, it has 4 N at 1.87 Å, where B had 4 N at 1.56 Å. At a charge of +1, with one unpaired electron and 48% of the atoms' spin on one Rh, it has 4 N at 1.84 Å, where B had 4 N at 1.56 Å. At a charge of −1, with three unpaired electrons and 54% of the atoms' spin on one Rh, it has 4 N at 1.90 Å, where B had 4 N at 1.56 Å. At a charge of +2, it has 4 N at 1.82 Å, where B had 4 N at 1.56 Å. At a charge of −2, with two unpaired electrons and 56% of the atoms' spin on one Rh, it has 4 N at 1.91 Å, where B had 4 N at 1.56 Å.", "The defect's own relaxation in HSE06 gained 0.03 eV at +2, 0.02 eV at +1, 0.02 eV at 0, 0.02 eV at −1, 0.00 eV at −2, 0.00 eV at −3 and 0.02 eV at −4.", "At a charge of −1 the defect can capture a hole from the valence-band top, which frees 3.34 eV. The atoms then move, by 0.6 amu^½ Å in mass-weighted distance, and give 0.38 eV to phonons, so the emission peaks at 2.96 eV. Of that relaxation, 0.17 eV is the correction for the cell's size, mostly for the ions' polarisation beyond it. The motion and its forces are only those within the cell. By the forces that set off that motion, the phonons' mean energy is 151 meV, and so the Huang–Rhys factor is 2.5. That makes the band 0.57 eV wide at half its height in the cold, and 0.57 eV at 300 K. The two states' parabolas cross 5.7 eV up, which is the classical barrier to capture without light. Any error in HSE06's gap passes into these energies. Stiff modes rule the phonons' mean energy, so the Huang–Rhys factor is a lower bound. This isn't the light of a transition within Rh's own d or f shells, which wasn't calculated. This hybrid's light, as it's calculated here, wasn't checked against measurement.", "Where Rh has a partly filled d or f shell, its levels are less sure, since its starting structures and spins come from semilocal functionals, and a hybrid too can misplace such a shell.", "HSE06 often makes so wide a gap too narrow, by a few tenths of an eV or, in the widest, by over 2 eV, so levels may lie further from one edge or both than is given, and one just inside the true gap may be missed."], "on DD-RSH-CAM": ["Our DFT code then relaxed the perfect cell and eight of the defect's structures in DD-RSH-CAM, on the same lattice. The perfect cell's atoms hardly moved. The valence-band top is the perfect cell's highest level, moved by DD-RSH-CAM's step from its k-point to the true top, and the gap of 6.5 eV is DD-RSH-CAM's by our DFT code. DD-RSH-CAM's share of exact exchange falls from 100% at short range to 22% at long range, which is the inverse of the crystal's electronic permittivity, and is half way between at 0.3 Å.", "At each structure's end our DFT code searched for a lower electronic state, with the net spin free. The atoms were held in that search, so it can miss a state that is lower only once they have moved. For the states that count it found none more than 0.03 eV lower.", "With r²SCAN, VASP also relaxed the states that are stable or nearly so in a larger supercell, of 280 atoms whose images lie 13.0 Å apart, and corrected them likewise. That changed their energies by −0.18 eV at +2, −0.14 eV at +1, −0.28 eV at 0, −0.41 eV at −1 and −0.49 eV at −2. DD-RSH-CAM wasn't run in that cell, and its energies at those charges are given the same changes. A still larger cell might move a level by up to as much again, either way. Any other charge takes the change of the nearest one that was repeated.", "As the Fermi level rises through the gap, the defect's charge goes from +2 to +1, then 0, then −1, then −2. (+2/+1) lies 1.50 eV above the valence-band top and 5.04 eV below the conduction-band bottom. (+1/0) lies 2.71 eV above the valence-band top and 3.83 eV below the conduction-band bottom. (0/−1) lies 3.66 eV above the valence-band top and 2.88 eV below the conduction-band bottom. (−1/−2) lies 5.99 eV above the valence-band top and 0.55 eV below the conduction-band bottom.", "Counting from the valence-band top, the study from r²SCAN's energies, in HSE06's gap of 5.8 eV, has (+2/+1) at 1.45 eV; (+1/0) at 2.62 eV; (0/−1) at 3.59 eV; (−1/−2) at 5.56 eV. That puts (+2/+1) 4.34 eV, (+1/0) 3.17 eV, (0/−1) 2.20 eV and (−1/−2) 0.23 eV below HSE06's conduction-band bottom.", "At a charge of 0, with two unpaired electrons and 54% of the atoms' spin on one Rh, it has 4 N at 1.87 Å, where B had 4 N at 1.56 Å. At a charge of +1, with one unpaired electron and 50% of the atoms' spin on one Rh, it has 4 N at 1.84 Å, where B had 4 N at 1.56 Å. At a charge of −1, with three unpaired electrons and 57% of the atoms' spin on one Rh, it has 4 N at 1.90 Å, where B had 4 N at 1.56 Å. At a charge of +2, it has 4 N at 1.81 Å, where B had 4 N at 1.56 Å. At a charge of −2, with two unpaired electrons and 60% of the atoms' spin on one Rh, it has 4 N at 1.92 Å, where B had 4 N at 1.56 Å.", "The defect's own relaxation in DD-RSH-CAM gained 0.05 eV at +2, 0.03 eV at +1, 0.03 eV at 0, 0.03 eV at −1, 0.01 eV at −2, 0.00 eV at −3 and 0.03 eV at −4.", "At a charge of −1 the defect can capture a hole from the valence-band top, which frees 3.66 eV. The atoms then move, by 0.6 amu^½ Å in mass-weighted distance, and give 0.39 eV to phonons, so the emission peaks at 3.27 eV. Of that relaxation, 0.17 eV is the correction for the cell's size, mostly for the ions' polarisation beyond it. The motion and its forces are only those within the cell. By the forces that set off that motion, the phonons' mean energy is 155 meV, and so the Huang–Rhys factor is 2.5. That makes the band 0.58 eV wide at half its height in the cold, and 0.58 eV at 300 K. The two states' parabolas cross 6.8 eV up, which is the classical barrier to capture without light. Any error in DD-RSH-CAM's gap passes into these energies. Stiff modes rule the phonons' mean energy, so the Huang–Rhys factor is a lower bound. This isn't the light of a transition within Rh's own d or f shells, which wasn't calculated. This hybrid's light, as it's calculated here, wasn't checked against measurement.", "Where Rh has a partly filled d or f shell, its levels are less sure, since its starting structures and spins come from semilocal functionals, and a hybrid too can misplace such a shell."]}, "run_times": ["HSE06 single point, with a search for lower states, in our DFT code, 2 runs (128 atoms): 215 to 605 s each on 8 vCPUs (AMD EPYC).", "HSE06 relaxation, with a search for lower states, in our DFT code, 9 runs (128 atoms): 81 to 1,671 s each on 8 vCPUs (AMD EPYC, Intel Xeon).", "HSE06 band edges of the host in our DFT code (2 atoms): 5 s on 16 vCPUs (AMD EPYC).", "DD-RSH-CAM single point, with a search for lower states, in our DFT code, 2 runs (128 atoms): 271 to 2,193 s each on 8 vCPUs (AMD EPYC, Intel Xeon).", "DD-RSH-CAM relaxation, with a search for lower states, in our DFT code, 9 runs (128 atoms): 178 to 3,813 s each on 8 vCPUs (AMD EPYC, Intel Xeon).", "DD-RSH-CAM band edges of the host in our DFT code (2 atoms): 8 s on 16 vCPUs (AMD EPYC).", "HSE06 single point of a reference in our DFT code, 2 runs (1 to 12 atoms): 19 to 35 s each on 8 vCPUs (AMD EPYC).", "r²SCAN single point, with a search for lower states, in our DFT code, 6 runs (128 atoms): 38 to 167 s each on 8 vCPUs (AMD EPYC, Intel Xeon).", "r²SCAN single point of a reference in our DFT code, 2 runs (1 to 12 atoms): 3 to 5 s each on 8 vCPUs (AMD EPYC, Intel Xeon).", "G₀W₀ of the host in our DFT code (2 atoms): 7 s on 16 vCPUs (AMD EPYC).", "G₀W₀ of a doped supercell in our DFT code (128 atoms): 314 s on 16 vCPUs (Intel Xeon)."]}